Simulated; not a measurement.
{"formula": "NaGd(SO4)2·H2O", "space_group": "P3_221", "property": "band gap", "method": {"name": "HSE06, without phonons or spin–orbit coupling", "program": "dft"}, "notes": ["The least direct gap is taken within one spin.", "HSE06 with spin–orbit coupling isn't set up here for magnets.", "The remaining notes are on the crystal's structure and ground state.", "r²SCAN can choose the wrong magnetic order, or give one to a crystal that really has none."], "caution": "The crystal's structure or ground state is in some doubt; see the notes after the results.", "values": {"band_gap_eV": 7.75, "gap_type": "between opposite spins", "valence_top_at": "Γ", "conduction_bottom_at": "Γ", "least_direct_gap_eV": 7.77, "least_direct_gap_at": "Γ", "band_gap_with_spin_orbit_eV": null}, "structure": {"cell": {"a": 6.894, "c": 12.746}, "sites": [["Na", "3a", 0.4731, 0, "2/3"], ["Gd", "3b", 0.4364, 0, "1/6"], ["H", "6c", 0.0464, 0.9511, 0.459], ["S", "6c", 0.0135, 0.4563, 0.5915], ["O", "3b", 0.0852, 0, "1/6"], ["O", "6c", 0.1253, 0.6203, 0.1506], ["O", "6c", 0.1274, 0.3865, 0.0073], ["O", "6c", 0.1332, 0.6467, 0.6646], ["O", "6c", 0.1703, 0.4125, 0.5309]], "relaxed_in": "r²SCAN", "starting_structure": "a measured one from the Crystallography Open Database"}, "ground_state": {"method": "r²SCAN", "program": "dft", "energy_above_hull_meV_per_atom": 0, "band_gap_eV": 4.71, "magnetic_order": "ferromagnetic", "kind_of_order_is_decided_in_this_method": false}, "notes_on_the_results": {"notes": ["The valence top is in the majority spin, and the conduction bottom in the other.", "The remaining notes are on the crystal's structure and ground state.", "The magnetic order is undecided, since the lowest states are too close to rank with confidence."], "on_the_method": {"known_error": "In our tests on 19 crystals other than halides to which it gave over 6 eV, HSE06 missed the measured gap, mostly an edge of absorption, by 0.65 eV on average, and was usually too narrow."}}, "run_times": {"this_property": ["HSE06 single point with band energies (45 atoms, 18 k-points, bands at 3 k-points, spin-polarised): 3.0 min on 16 vCPUs (AMD EPYC)."]}}